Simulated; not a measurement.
{"formula": "Ca6Au5P", "space_group": "Cmmm", "property": "Mössbauer parameters", "of": {"nucleus": "197Au"}, "method": {"name": "r²SCAN", "program": "dft", "known_error": "Those of linear gold(I) were 11 to 38% too small, and those of square-planar gold(III) up to 1.9 mm/s off, most of all where the measured one is near zero."}, "notes": ["Spin–orbit coupling is left out, which can move the gradients at and beside Au. In our tests it moved some heavy elements' by next to nothing, and Bi's in Bi₂Se₃ by over half.", "The line was fitted to shifts from −1.47 to +2.45 mm/s, so one outside that range may be further off."], "structure": {"cell": {"a": 5.027, "b": 15.395, "c": 7.186}, "sites": [["Ca", "4k", 0, 0, 0.2581], ["Ca", "8n", 0, 0.3384, 0.2498], ["Au", "2b", 0.5, 0, 0], ["Au", "4i", 0, 0.1683, 0], ["Au", "4j", 0, 0.1795, 0.5], ["P", "2c", 0.5, 0, 0.5]], "relaxed_in": "r²SCAN", "starting_structure": "a calculated one from the Alexandria database"}, "values": {"sites": {"Au1": {"isomer_shift_mm_per_s": null, "quadrupole_splitting_mm_per_s": 1.86, "Vzz_1e21_V_per_m2": 17.5, "asymmetry": 0.08, "Vzz_axis": "along c"}, "Au2": {"isomer_shift_mm_per_s": null, "quadrupole_splitting_mm_per_s": -0.59, "Vzz_1e21_V_per_m2": -5.56, "asymmetry": 0.14, "Vzz_axis": "along b"}, "Au3": {"isomer_shift_mm_per_s": null, "quadrupole_splitting_mm_per_s": -1.03, "Vzz_1e21_V_per_m2": -9.7, "asymmetry": 0.09, "Vzz_axis": "along c"}}}, "ground_state": {"method": "r²SCAN", "program": "dft", "energy_above_hull_meV_per_atom": 53, "magnetic_order": "none"}, "notes_on_the_results": {"notes": ["The parameters are for atoms at rest. Velocities are for the γ ray of 77.3 keV. The splitting has the sign of eQVzz, for the ground level's tabulated quadrupole moment Q of +547 mb (Stone, IAEA, INDC(NDS)-0833, 2021). A site's number counts its element's sites in the structure's order.", "At Au1 the isomer shift comes out as +7.36 mm/s.", "At Au2 the isomer shift comes out as +6.16 mm/s.", "At Au3 the isomer shift comes out as +6.97 mm/s.", "By Löwdin's projections in the DFT code, Au1's d orbitals hold 9.71 electrons, and dxy + dx²−y² − (dxz + dyz)/2 − dz² is −0.02, with z along the axis of Vzz; Au2's d orbitals hold 9.70 electrons, and dxy + dx²−y² − (dxz + dyz)/2 − dz² is 0.00, with z along the axis of Vzz; Au3's d orbitals hold 9.72 electrons, and dxy + dx²−y² − (dxz + dyz)/2 − dz² is +0.01, with z along the axis of Vzz. These counts move charge from anions to cations, so they compare only between sites with like neighbours, and to about 0.03 electron. A positive imbalance makes Vzz more positive, but uneven p orbitals, which aren't counted, often outweigh it.", "The isomer shift is against a source in Pt, from the density at the nucleus by a straight line that is fitted to the measured shifts of 12 sites. It misses those by nearly a fifth of their range, so the shift isn't given as a value."]}, "run_times": {"this_property": ["r²SCAN single point with electric field gradients (12 atoms, 648 k-points): 2.4 min on 4 vCPUs (Intel Xeon).", "r²SCAN single point with electric field gradients on a coarser k-mesh as a check (12 atoms, 320 k-points): 40 s on 4 vCPUs (Intel Xeon).", "r²SCAN single point (12 atoms, 320 k-points): 19 s on 16 vCPUs (AMD EPYC).", "Together these used 17 vCPU-minutes."]}}